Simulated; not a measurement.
{"formula": "Sr2GaSnTe5", "space_group": "Cmc2_1", "property": "plasma frequency and Fermi velocity", "method": {"name": "r²SCAN+rVV10", "program": "The DFT code and BoltzTraP2 26.3.1", "known_error": "In our tests on 28 metals, its plasma frequencies missed the measured ones by 13% in the median and were mostly too high, most of all in the magnets Fe and FeSn, at 1.7 and 2.6 times the measured."}, "notes": ["BoltzTraP2 interpolated the bands from 501 irreducible k-points. The sums over the Fermi surface are at 300 K, without spin–orbit coupling. The plasma frequency is Drude's, unscreened. All electrons are taken to have one mean free path λ, which isn't calculated. Correlations that make electrons heavier are left out."], "values": {"plasma_frequency_eV": 1.77, "rms_fermi_velocity_1e5_m_per_s": 3.2, "resistivity_times_mean_free_path_1e-16_ohm_m2": 56.0, "lowest_plasma_frequency_eV": 0.71, "highest_plasma_frequency_eV": 2.12, "resistivity_times_mean_free_path_along_best_axis_1e-16_ohm_m2": 35.9, "resistivity_times_mean_free_path_along_worst_axis_1e-16_ohm_m2": 276}, "structure": {"cell": {"a": 4.325, "b": 20.32, "c": 13.414}, "sites": [["Sr", "4a", 0, 0.1103, 0], ["Sr", "4a", 0, 0.1216, 0.3711], ["Ga", "4a", 0, 0.4349, 0.236], ["Sn", "4a", 0, 0.219, 0.6528], ["Te", "4a", 0, 0.0462, 0.6235], ["Te", "4a", 0, 0.278, 0.9974], ["Te", "4a", 0, 0.3131, 0.3129], ["Te", "4a", 0, 0.359, 0.6822], ["Te", "4a", 0, 0.499, 0.4028]], "relaxed_in": "r²SCAN+rVV10", "starting_structure": "a calculated one from the Alexandria database"}, "ground_state": {"method": "r²SCAN+rVV10", "program": "dft", "energy_above_hull_meV_per_atom": 38, "magnetic_order": "none"}, "notes_on_the_results": {"notes": ["The plasma frequency is 2.12 eV along a, 2.10 along c and 0.71 along b, with a root mean square of 1.77. On their own k-mesh, these sums have 0.38 states per eV and atom at the Fermi level.", "The resistivity times λ is 35.9 × 10⁻¹⁶ Ω m² along a, 45.4 along c and 276 along b, with a harmonic mean of 56.0."]}, "run_times": {"this_property": ["r²SCAN+rVV10 single point with band energies, 7 runs (18 atoms, 80 k-points): from 43 s (bands at 34 k-points) to 4.2 min (bands at 320 k-points) on 16 vCPUs (Intel Xeon), summing to 18 min.", "BoltzTraP2, band interpolation and Boltzmann transport, 4 runs (18 atoms, 3 bands): from 2 s (34 irreducible k-points) to 4 s (501 irreducible k-points) on 4 vCPUs (AMD EPYC), summing to 11 s.", "Together these used 4.9 vCPU-hours."]}}